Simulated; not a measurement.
{"formula": "La2Fe3Sn5", "space_group": "C2/m", "property": "Mössbauer parameters", "of": {"nucleus": "119Sn"}, "method": {"name": "r²SCAN", "program": "dft", "known_error": "In our tests its isomer shifts missed 27 measured ones by 0.12 mm/s on average, and its splittings were typically a quarter off, and too large for tin(II)."}, "notes": ["The parameters are for atoms at rest. Velocities are for the γ ray of 23.87 keV. The splitting has the sign of eQVzz, for the excited level's tabulated quadrupole moment Q of −132 mb (Stone, IAEA, INDC(NDS)-0833, 2021). A site's number counts its element's sites in the structure's order.", "The hyperfine field rests on the calculated magnetic order, leaves out its orbital and dipolar parts, and isn't given as a value. At Sb in Pd₂MnSb it was 15% too large (Phys. Rev. C 13, OSTI 7362589).", "The isomer shift is against CaSnO₃ or SnO₂, from the density at the nucleus by a straight line that is fitted to the measured shifts of 27 sites. How well it ranks similar crystals hasn't been tested.", "Spin–orbit coupling is left out, which can move the gradients at and beside Sn. In our tests it moved some heavy elements' by next to nothing, and Bi's in Bi₂Se₃ by over half.", "The gradients are those of the magnetic state, whose order, uneven filling of the orbitals or slight distortion can give a site a gradient or an asymmetry that the structure's symmetry forbids.", "The remaining notes are on the crystal's structure and ground state.", "r²SCAN puts the magnetic metals Cr, Fe and Co too low in energy beside many of their compounds, so one that has been made can seem unstable, most of all where that element is among its competing phases.", "r²SCAN can give a metal moments that are too large, or that the real one lacks, and can choose the wrong order."], "caution": "The crystal's structure or ground state is in some doubt; see the notes after the results.", "structure": {"cell": {"a": 16.972, "b": 6.365, "c": 10.679, "beta": 127.87}, "sites": [["La", "4i", 0.1397, 0, 0.8808], ["La", "4i", 0.3556, 0, 0.589], ["Fe", "4g", 0, 0.1994, 0], ["Fe", "4i", 0.1433, 0, 0.5592], ["Fe", "4i", 0.3608, 0, 0.2664], ["Sn", "4h", 0, 0.2507, 0.5], ["Sn", "4i", 0.0959, 0, 0.2801], ["Sn", "4i", 0.4169, 0, 0.0868], ["Sn", "8j", 0.2196, 0.2497, 0.217]], "relaxed_in": "r²SCAN", "starting_structure": "a guess, made by putting other elements into a known structure and scaling its cell"}, "values": {"sites": {"Sn1": {"isomer_shift_mm_per_s": 1.83, "quadrupole_splitting_mm_per_s": 1.0, "Vzz_1e21_V_per_m2": -11.7, "asymmetry": 0.42, "Vzz_axis": "at 43° to its shortest bond (to Fe)", "contact_hyperfine_field_T": null}, "Sn2": {"isomer_shift_mm_per_s": 1.93, "quadrupole_splitting_mm_per_s": 1.7, "Vzz_1e21_V_per_m2": -20.0, "asymmetry": 0.4, "Vzz_axis": "at 29° to its shortest bond (to Fe)", "contact_hyperfine_field_T": null}, "Sn3": {"isomer_shift_mm_per_s": 1.99, "quadrupole_splitting_mm_per_s": 1.44, "Vzz_1e21_V_per_m2": -16.2, "asymmetry": 0.66, "Vzz_axis": "at 26° to its shortest bond (to Fe)", "contact_hyperfine_field_T": null}, "Sn4": {"isomer_shift_mm_per_s": 1.92, "quadrupole_splitting_mm_per_s": -1.15, "Vzz_1e21_V_per_m2": 12.8, "asymmetry": 0.7, "Vzz_axis": "at 67° to its shortest bond (to Fe)", "contact_hyperfine_field_T": null}}, "mean_isomer_shift_mm_per_s": 1.92}, "ground_state": {"method": "r²SCAN", "program": "dft", "energy_above_hull_meV_per_atom": 185, "magnetic_order": "antiferromagnetic", "kind_of_order_is_decided_in_this_method": false}, "notes_on_the_results": {"notes": ["At Sn1 the calculation gives a contact hyperfine field of zero.", "At Sn2 the calculation gives a contact hyperfine field of size 7.9 T.", "At Sn3 the calculation gives a contact hyperfine field of size 3.1 T.", "At Sn4 the calculation gives a contact hyperfine field of size 0.7 T.", "By Löwdin's projections, Sn2's valence shell holds 1.42 s and 2.95 p electrons, of which the p orbital along the axis of Vzz holds 1.15 electrons, and the two across it 0.90 each on average; Sn3's valence shell holds 1.46 s and 2.94 p electrons, of which the p orbital along the axis of Vzz holds 1.15 electrons, and the two across it 0.89 each on average; Sn4's valence shell holds 1.41 s and 2.88 p electrons, of which the p orbital along the axis of Vzz holds 0.84 electrons, and the two across it 1.02 each on average. These counts move charge from anions to cations, so they compare only between sites with like neighbours, and to about 0.03 electron. In our tests such counts followed large changes of a gradient, but not always those of about 10%. In a few test crystals an s electron was worth about +3.6 mm/s of shift, and a p electron −0.4.", "The remaining notes are on the crystal's structure and ground state.", "The crystal's relaxation began in space group Ibam with 20 atoms in the primitive cell, and didn't keep that symmetry.", "The magnetic order is undecided, since the lowest states are too close to rank with confidence."]}, "run_times": {"this_property": ["r²SCAN single point with electric field gradients, with its SCF unconverged, 4 runs (40 atoms, spin-polarised): from 11 min (80 k-points) to 28 min (120 k-points) on 16 vCPUs, summing to 83 min.", "r²SCAN single point with electric field gradients, 2 runs (40 atoms, spin-polarised): 7.4 min (80 k-points) and 36 min (120 k-points) on 32 vCPUs.", "r²SCAN single point, with its SCF unconverged (40 atoms, 128 k-points, spin-polarised): 23 min on 16 vCPUs (Intel Xeon).", "r²SCAN single point (40 atoms, 128 k-points, spin-polarised): 22 min on 32 vCPUs (Intel Xeon).", "Together these used 63 vCPU-hours."]}}